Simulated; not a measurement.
{"formula": "Mo3Co2N", "space_group": "P4_132", "property": "surface energy and work function", "of": {"face": "(2 1 1)", "termination": "Mo, with 2 Mo at 0.19 Å beneath it as cut"}, "method": {"name": "r²SCAN on a slab", "program": "dft", "known_error": "In our r²SCAN tests on four faces of Fe and Ni, work functions were 0.25 to 1.0 eV too low, and Fe's mean surface energy matched measurement; other magnets' are untested."}, "notes": ["The slab was started in the crystal's magnetic order, and no other was tried at the face.", "The surface stress is rough: in our test on one face of a metal, it went from 0.8 to 1.9 N/m with the mesh and the thickness.", "The moments are sizes, for each element's outermost atoms, however deep those lie. Each is within a sphere whose radius is about 0.4 of its atom's shortest bond, so a change in that bond at the face changes the value by that alone.", "The cut parts a slightly buckled plane of atoms, and a face that ends in the whole plane can have very different values.", "The cut breaks 33.4 Mo–Co (2.70 to 2.83 Å), 18.5 Mo–Mo (2.78 to 2.80 Å), 7.4 Mo–N (2.08 Å) and 3.7 Co–Co (2.45 Å) bonds per nm², for the two new faces together.", "The slab is bare and stoichiometric. A learned potential (PET-OMat) chose its cut and starting positions, from which r²SCAN relaxed it. A reconstruction may have been missed, and no other thickness was tried.", "The remaining notes are on the crystal's structure and ground state.", "r²SCAN can give a metal moments that are too large, or that the real one lacks, and can choose the wrong order.", "r²SCAN puts the magnetic metals Cr, Fe and Co too low in energy beside many of their compounds, so this crystal's energy above the hull may be too high."], "structure": {"cell": {"a": 6.636}, "sites": [["Mo", "12d", 0.125, 0.2028, 0.4528], ["Co", "8c", 0.071, 0.071, 0.071], ["N", "4a", 0.375, 0.375, 0.375]], "relaxed_in": "r²SCAN", "starting_structure": "a measured one from the Crystallography Open Database", "slab": {"atoms": 96, "thickness_A": 10.8, "surface_cell": {"a": 9.39, "b": 11.49, "gamma": 90.0}}}, "values": {"surface_energy_J_per_m2": 2.74, "work_function_eV": 4.01, "tensile_surface_stress_averaged_over_directions_N_per_m": 1.4, "outer_atoms_move_out_from_slab_middle_A": {"Mo": -0.22}, "moment_within_spheres_of_topmost_atoms_μB": {"Co": 1.81}, "their_moment_within_spheres_in_the_crystal_μB": {"Co": 1.65}}, "ground_state": {"method": "r²SCAN", "program": "dft", "energy_above_hull_meV_per_atom": 35, "magnetic_order": "ferromagnetic"}, "run_times": {"this_property": ["The learned potential PET-OMat, first guess at the structure, which DFT may not use (24 atoms): 14 s on 4 vCPUs (AMD EPYC).", "The learned potential PET-OMat, screening and relaxations of candidate slabs, 3 runs (at most 96 atoms): from 89 s (1 face) to 2.1 min (5 faces) on 16 vCPUs (AMD EPYC), summing to 5.3 min.", "r²SCAN relaxation in a fixed cell, 5 runs (spin-polarised, cell with vacuum): from 5.5 min (48 atoms, 36 k-points, 6 steps) to 15 min (96 atoms, 16 k-points, 8 steps) on 16 vCPUs (AMD EPYC), summing to 47 min.", "r²SCAN single point, 8 runs (spin-polarised): from 77 s (24 atoms, 810 k-points) to 14 min (96 atoms, 30 k-points, cell with vacuum) on 16 vCPUs (AMD EPYC), summing to 55 min.", "Together these used 29 vCPU-hours.", "These runs were for 5 cuts of its faces together."]}}